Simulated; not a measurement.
{"formula": "Pb2(OH)2BrCl", "space_group": "Cm", "property": "refractive index and optical absorption", "method": {"name": "r²SCAN with spin–orbit coupling, by independent particles, with the shift that would give HSE06's gap without the coupling, and without excitons, local fields or phonons", "program": "dft", "known_error": "In our tests it missed 15 measured gaps of compounds of Tl, Pb or Bi by 0.4 eV on average, mostly too low, and eight refractive indices were 4% too high."}, "notes": ["Each transition is smeared by 0.1 eV, which limits how well an onset is placed.", "In our tests on five halides of Tl or Pb, HSE06's gap with the coupling was 0.4 to 1.0 eV narrower than the measured one.", "The remaining notes are on the crystal's structure and ground state.", "The gap in r²SCAN is typically 20 to 30% too narrow, by our tests.", "With spin–orbit coupling a gap in r²SCAN is usually too narrow, so it needn't be nearer the real one than the gap without."], "values": {"refractive_index_at_long_wavelengths": 2.15, "electronic_permittivity": 4.64, "refractive_index_at_589_nm": 2.26, "refractive_index_at_589_nm_by_polarisation": {"perpendicular to the ab plane": 2.12, "along b": 2.24, "along a": 2.41}, "birefringence_at_long_wavelengths": 0.227, "birefringence_at_589_nm": 0.293, "abbe_number": 14, "onset_of_direct_absorption_at_1_per_μm_eV": 3.25, "onset_above_band_gap_eV": 0.04, "onset_of_direct_absorption_at_10_per_μm_eV": 4.0, "direct_absorption_at_589_nm_per_μm": 0, "efficiency_of_an_ideal_solar_cell_0.5_μm_thick_by_direct_absorption_percent": 2.4}, "structure": {"cell": {"a": 11.16, "b": 4.069, "c": 7.395, "beta": 117.39}, "sites": [["Pb", "2a", 0, 0, 0], ["Pb", "2a", 0.3459, 0, 0.4904], ["O", "2a", 0.3772, 0, 0.8309], ["O", "2a", 0.9683, 0, 0.6552], ["H", "2a", 0.048, 0, 0.6349], ["H", "2a", 0.2958, 0, 0.8465], ["Br", "2a", 0.738, 0, 0.0506], ["Cl", "2a", 0.6045, 0, 0.4371]], "relaxed_in": "r²SCAN", "starting_structure": "a calculated one from the Open Quantum Materials Database"}, "ground_state": {"method": "r²SCAN", "program": "dft", "energy_above_hull_meV_per_atom": 5, "magnetic_order": "none"}, "notes_on_the_results": {"notes": ["Every transition is moved up by 0.44 eV, which without the coupling would make the least direct gap 3.59 eV, as in HSE06. The coupling narrows r²SCAN's least direct gap by 0.36 eV, to 2.79 eV, which the shift makes 3.23 eV. It narrows r²SCAN's band gap by 0.38 eV, and the same change turns the 3.59 eV in HSE06 into 3.21 eV.", "Some polarisation reaches 1 per μm at 3.23 eV, and at 3.72 eV all of them do, a spread of 0.49 eV. The first polarisation lies at 12° from a and the last along b, 90° apart.", "Up to 10 eV, the mean ε₂, smoothed by 0.1 eV, has peaks of 6.9 at 5.2 eV and 5.2 at 7.5 eV.", "Without the coupling, by the same functional and shift, absorption would reach 1 per μm at 3.60 eV, which is 0.01 eV above its band gap of 3.59 eV; the spread between polarisations would be 0.73 eV; the index at 589 nm would be 2.19; the Abbe number would be 18.3; a film's efficiency would be 0.8%."]}, "run_times": {"this_property": ["r²SCAN single point, 2 runs (8 atoms): 11 s (60 k-points) and 18 s (240 k-points) on 4 vCPUs (Intel Xeon).", "HSE06 single point with band energies (8 atoms, 36 k-points, bands at 5 k-points): 18 s on 16 vCPUs (Intel Xeon).", "r²SCAN+SOC single point with band energies (8 atoms, 60 k-points, with a search for the band edges over many further k-points): 13 s on 16 vCPUs (Intel Xeon).", "r²SCAN+SOC single point with independent-particle optics (8 atoms, 180 k-points, 4,860-point k-mesh for the optics, 116 bands): 11 min on 16 vCPUs (Intel Xeon).", "r²SCAN single point with independent-particle optics (8 atoms, 180 k-points, 4,860-point k-mesh for the optics, 58 bands): 1.9 min on 16 vCPUs (Intel Xeon).", "r²SCAN single point with independent-particle optics (8 atoms, 108 k-points, 58 bands, k·p interpolation between the k-points): 68 s on 4 vCPUs (Intel Xeon).", "Together these used 3.8 vCPU-hours."]}}